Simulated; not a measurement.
{"formula": "MnPtZn4", "space_group": "P2_1/m", "property": "altermagnetism and spin splitting", "method": {"name": "r²SCAN", "program": "dft", "known_error": "Its classing of a given order agreed with a second analysis for all 137 antiferromagnets in our tests, so it is as sure as the calculated order and structure."}, "notes": ["The values leave out spin–orbit coupling.", "The remaining notes are on the crystal's structure and ground state.", "r²SCAN can give a metal moments that are too large, or that the real one lacks, and can choose the wrong order."], "caution": "The crystal's structure or ground state is in some doubt; see the notes after the results.", "values": {"is_altermagnet": false, "largest_spin_moment_within_a_sphere_μB": 3.86}, "structure": {"cell": {"a": 5.33, "b": 4.258, "c": 7.882, "beta": 109.85}, "sites": [["Mn", "2e", 0.1221, 0.25, 0.2416], ["Pt", "2e", 0.6278, 0.25, 0.2554], ["Zn", "2e", 0.0357, 0.25, 0.5839], ["Zn", "2e", 0.2062, 0.25, 0.9153], ["Zn", "2e", 0.5396, 0.25, 0.5845], ["Zn", "2e", 0.6985, 0.25, 0.9169]], "relaxed_in": "r²SCAN", "starting_structure": "a calculated one from the Alexandria database"}, "ground_state": {"method": "r²SCAN", "program": "dft", "energy_above_hull_meV_per_atom": 38, "magnetic_order": "antiferromagnetic"}, "notes_on_the_results": {"notes": ["In the calculated order, spins are parallel out to 4.26 Å, and opposed in all of the Mn–Mn pairs at 5.12 Å and in none at 5.14 Å. The real crystal's pattern can be another.", "It isn't an altermagnet, since a translation takes one spin's atoms to the other's, which makes the two spins' bands the same at every k-point. None of the orders that were searched is one.", "The remaining notes are on the crystal's structure and ground state.", "The crystal's structure is within 0.1 Å of space group Cmcm.", "Started from a learned potential's guess instead, DFT relaxes the crystal into another form, with space group P2_1/m and 14.05 Å³ per atom, which is 19 meV per atom lower, and which the energy above the hull doesn't count."]}}